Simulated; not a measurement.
{"formula": "PdSeS", "space_group": "P3m1", "property": "orbital make-up of the electronic states", "method": {"name": "r²SCAN+rVV10, with Löwdin's projections of the states", "program": "our DFT code", "known_error": "In our tests on 61 crystals, our DFT code and VASP agreed within 0.05 eV on a centre and 1 point on a share nine times in ten, but another choice of orbitals often changes a share by 10 to 60% of itself, and typically moves a centre by 0.1 eV, or by 0.3 for an early metal's d and 0.7 for a metal's p."}, "notes": ["Our DFT code projects the states on free atoms' orbitals, made orthogonal by Löwdin's method, and our own script averages over energy, so counts and shares are approximate.", "A shell's centre is the mean energy of the middle 80% of its filled states, over all its element's atoms, and its marks are the means around their 10% and 90% points. Its count includes its share of the bonds, so a formally empty shell has one too.", "Energies are from the Fermi level, and states are counted down to −12 eV, or −17 for Se 4p and S 3p. A shell may have gaps between its marks, so its centre is a mean and needn't be a level. Weight in a distant band can pull a mark far out, and the centre too.", "Densities of states are of both spins, and are converged to about 5%, except beside narrow peaks and in dips. Those at the Fermi level are averaged over about 0.1 eV, so beside a steep edge they take in its tail.", "The rest of the states lies in shells that aren't named, such as most elements' outer s, or in no orbital, as between the atoms. Most metals' empty p shells aren't projected on, so their neighbours' counts and shares take in part of that weight.", "These states are calculated without spin–orbit coupling, which would split Se 4p."], "caution": "The crystal's structure or ground state is in some doubt; see the notes after the results.", "values": {"filled_shells": {"Pd 4d": {"electrons_per_atom": 8.6, "centre_eV": -4.2, "lower_mark_eV": -6.1, "upper_mark_eV": -2.3}, "Se 4p": {"electrons_per_atom": 4.2, "centre_eV": -3.74, "lower_mark_eV": -6.4, "upper_mark_eV": -1.2}, "S 3p": {"electrons_per_atom": 4.4, "centre_eV": -3.68, "lower_mark_eV": -6.3, "upper_mark_eV": -1.1}}, "states_at_the_fermi_level_per_eV_per_atom": 0.35, "mean_states_per_eV_per_atom_in_ranges_from_the_fermi_level": {"−1.5 to 0 eV": 0.38, "−0.3 to 0 eV": 0.23, "0 to 0.3 eV": 0.41, "0 to 1.5 eV": 0.61}, "shares_at_the_fermi_level_percent": {"Se 4p": 36, "Pd 4d": 29, "S 3p": 28, "the rest": 8}, "states_at_the_fermi_level_per_eV_per_atom_of_its_element": {"Pd 4d": 0.3, "Se 4p": 0.37, "S 3p": 0.29}}, "structure": {"cell": {"a": 3.657, "c": 4.802}, "sites": [["Pd", "1a", 0, 0, 0], ["Se", "1b", "1/3", "2/3", 0.2763], ["S", "1c", "2/3", "1/3", 0.7498]], "relaxed_in": "r²SCAN+rVV10", "starting_structure": "a calculated one from the Alexandria database"}, "ground_state": {"method": "r²SCAN+rVV10", "program": "our DFT code", "energy_above_hull_meV_per_atom": 51, "magnetic_order": "none"}, "notes_on_the_results": {"notes": ["Within 1.5 eV of the Fermi level the density of states, per eV and atom and averaged over about 0.1 eV, is highest (0.92) at the upper end of that range. Within 1.5 eV of the Fermi level it is lowest (0.20) at −0.20 eV.", "The remaining notes are on the crystal's structure and ground state.", "Another structure of this formula, one from the Materials Project in space group P2_12_12_1, lies 37 meV per atom below the crystal."]}, "run_times": {"this_property": ["Our DFT code, r²SCAN+rVV10 single point with density of states (3 atoms, 968 k-points, 6,174-point k-mesh for the density of states): 43 s on 4 vCPUs (Intel Xeon)."]}}